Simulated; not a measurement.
{"formula": "Zr6AgAl", "space_group": "I4/mmm", "property": "plasma frequency and Fermi velocity", "method": {"name": "r²SCAN", "program": "The DFT code and BoltzTraP2 26.3.1", "known_error": "In our tests on 28 metals, its plasma frequencies missed the measured ones by 13% in the median and were mostly too high, most of all in the magnets Fe and FeSn, at 1.7 and 2.6 times the measured."}, "notes": ["BoltzTraP2 interpolated the bands from 278 irreducible k-points. The sums over the Fermi surface are at 300 K, without spin–orbit coupling. The plasma frequency is Drude's, unscreened. All electrons are taken to have one mean free path λ, which isn't calculated. Correlations that make electrons heavier are left out."], "structure": {"cell": {"a": 4.536, "c": 16.913}, "sites": [["Zr", "4e", 0, 0, 0.2488], ["Zr", "8g", 0, 0.5, 0.117], ["Ag", "2a", 0, 0, 0], ["Al", "2b", 0, 0, 0.5]], "relaxed_in": "r²SCAN", "starting_structure": "a calculated one from the Alexandria database"}, "values": {"plasma_frequency_eV": 3.78, "rms_fermi_velocity_1e5_m_per_s": 3.19, "resistivity_times_mean_free_path_1e-16_ohm_m2": 12.4, "lowest_plasma_frequency_eV": 2.71, "highest_plasma_frequency_eV": 4.21, "resistivity_times_mean_free_path_along_best_axis_1e-16_ohm_m2": 9.82, "resistivity_times_mean_free_path_along_worst_axis_1e-16_ohm_m2": 26.4}, "ground_state": {"method": "r²SCAN", "program": "dft", "energy_above_hull_meV_per_atom": 89, "magnetic_order": "none"}, "notes_on_the_results": {"notes": ["The plasma frequency is 4.21 eV in the ab plane and 2.71 along c, with a root mean square of 3.78. On their own k-mesh, these sums have 1.17 states per eV and atom at the Fermi level.", "The resistivity times λ is 9.82 × 10⁻¹⁶ Ω m² in the ab plane and 26.4 along c, with a harmonic mean of 12.4."]}, "run_times": {"this_property": ["r²SCAN single point with band energies, 2 runs (8 atoms, 243 k-points): 7 s (bands at 48 k-points) and 8 s (bands at 108 k-points) on 4 vCPUs (AMD EPYC).", "r²SCAN single point with band energies, 3 runs (8 atoms, 243 k-points): from 6 s (bands at 278 k-points) to 38 s (bands at 320 k-points) on 16 vCPUs, summing to 52 s.", "BoltzTraP2, band interpolation and Boltzmann transport, 3 runs (8 atoms, 8 bands): from 4 s (48 irreducible k-points) to 5 s (278 irreducible k-points) on 4 vCPUs (AMD EPYC), summing to 13 s.", "Together these used 16 vCPU-minutes."]}}